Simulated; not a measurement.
{"formula": "Mn2AtCl3", "space_group": "P-3m1", "property": "relaxed structure and formation energy", "method": {"name": "r²SCAN+U+rVV10 (U = 1.7 eV on Mn)", "program": "our DFT code", "known_error": "On oxides and halides with a U in our tests, it missed measured formation enthalpies by 0.03 eV per atom and volumes by 2% on average."}, "notes": ["DFT took every step of the relaxation. No distortion of lower symmetry was looked for, except any that an order of spins or orbitals brings, so the crystal may be unstable against one.", "The values with spin–orbit coupling rest on a further run, with no atom moved and the spins started along c. All the others leave it out. In our tests on six compounds, our DFT code and VASP differed by 0.01 eV per atom on average in the coupling's effect on the formation energy.", "The hull is built from a list of measured and predicted phases of these elements, in the same method. Most of those were relaxed by a learned potential and then loosely by DFT, which in a few left the potential's cell as it was.", "The energies of the metals with a U, and of O₂, F₂ and Cl₂, each have a shift that is fitted to measured formation enthalpies.", "A label such as Mn1 counts that element's sites, in the structure's order.", "Our list of phases has no other structure of this formula, so none was compared.", "Nearly all the compounds of At from which the hull is built are copies of like elements' compounds, so a missing competing phase is likelier than usual.", "Spin–orbit coupling, left out unless a result names it, is strong in At. In our r²SCAN tests it raised four astatides' formation energies by 0.2 eV per At atom, lowered KAtF₄'s by as much, and narrowed the astatides' gaps by up to 0.9 eV.", "Astatine has no stable isotope, so this crystal is radioactive.", "Its gap is called direct or indirect in the zone of the magnetic cell, which is twice as large as the crystal's primitive cell and folds its bands.", "In our tests on five chlorides and bromides, the gap in r²SCAN with a U was up to 1.5 eV too narrow.", "With spin–orbit coupling a gap in r²SCAN+U+rVV10 is usually too narrow, so it needn't be nearer the real one than the gap without.", "r²SCAN+U+rVV10 can choose the wrong magnetic order, or give one to a crystal that really has none."], "caution": "Some of these results are doubtful; see the notes after them.", "values": {"formation_energy_eV_per_atom": -1.354, "energy_above_hull_meV_per_atom": 0, "band_gap_eV": 2.89, "gap_is_direct": true, "least_direct_gap_eV": 2.89, "density_g_per_cm3": 4.34, "volume_Å3_per_atom": 27.19, "magnetic_order": "antiferromagnetic", "kind_of_order_is_decided_in_this_method": true, "net_moment_μB_per_formula_unit": 0.0, "formation_energy_with_spin_orbit_eV_per_atom": -1.317, "band_gap_with_spin_orbit_eV": 2.28, "dimensions_of_bonding": 2, "is_polar": false, "nearest_neighbours_Å": {"Mn–Cl": 2.57, "Mn–At": 2.95}, "neighbours": {"Mn1": "6 Cl at 2.57 Å [MnCl₆ octahedron, angles 84 to 96°]", "Mn2": "4 Cl at 2.57 Å and 2 At at 2.95 Å [MnCl₄At₂ octahedron, angles 84 to 96°]", "At": "3 Mn at 2.95 Å", "Cl": "3 Mn at 2.57 Å"}, "shortest_distances_of_other_pairs_Å": {"Mn–Mn": 3.81}, "lowest_mixture_of_other_formulas": [{"formula": "MnCl2", "space_group": "R-3m", "share_of_atoms": 0.75, "formation_energy_eV_per_atom": -1.635, "structure_is_from": "the Materials Project"}, {"formula": "At", "share_of_atoms": 0.167}, {"formula": "Mn", "share_of_atoms": 0.083}], "energy_above_that_mixture_meV_per_atom": -128}, "structure": {"cell": {"a": 7.618, "c": 6.492}, "sites": [["Mn", "1a", 0, 0, 0], ["Mn", "3e", 0.5, 0, 0], ["At", "2d", "1/3", "2/3", 0.3034], ["Cl", "6i", 0.167, 0.833, 0.7957]], "relaxed_in": "r²SCAN+U+rVV10 (U = 1.7 eV on Mn)", "before_relaxation": {"source": "a guess, made by putting other elements into another crystal's structure, with its cell estimated from like compounds, by learned potentials and a fit to DFT's volumes", "space_group": "P-3m1", "cell": {"a": 7.306, "c": 6.946}, "sites": [["Mn", "1a", 0, 0, 0], ["Mn", "3e", 0.5, 0, 0], ["At", "2d", "1/3", "2/3", 0.268], ["Cl", "6i", 0.1676, 0.8324, 0.8102]]}}, "notes_on_the_results": {"notes": ["Through its 6 Cl, Mn1 shares edges with 6 Mn. Through its 4 Cl, Mn2 shares edges with 2 Mn, and corners with 4 Mn (Mn–Cl–Mn 96°). That count leaves out At.", "The strongest bonds, judged by their lengths, form layers, and the shortest contact between those is At–Cl at 3.88 Å.", "The formation energy is relative to Mn's fitted energy, solid At₂ (a calculated form, as the solid has never been made) and Cl₂'s fitted energy.", "The lowest calculated mixture of competing phases rests on the fitted energy of Mn, with which that metal's compounds are usually off by 0.1 eV for each of its atoms, and seldom by over 0.3. Alloys and other metal-rich compounds of Mn are left out in r²SCAN+U+rVV10, and one of them might lower the mixture.", "Occupations of the d shells' natural orbitals, out of 1 for each spin, with U = 1.7 eV on Mn: Mn1, majority 1.00 × 5 and minority 0.09 × 2, 0.02 × 3; Mn2, majority 1.00 × 5 and minority 0.12, 0.09, 0.02 × 3.", "Its band edges weren't searched for again with spin–orbit coupling, so its gap with that may be too wide."]}, "run_times": {"relaxation_and_ground_state": ["Our DFT code, r²SCAN+U+rVV10 single point, 9 runs (spin-polarised): from 30 s (12 atoms, 3×3×3 k-mesh, light settings) to 76 s (24 atoms, 18 k-points, light settings) on 4 vCPUs (Intel Xeon), summing to 7.6 min.", "Our DFT code, r²SCAN+U+rVV10 single point, 2 runs (24 atoms, 24 k-points, spin-polarised, light settings): 55 to 59 s each on 16 vCPUs (Intel Xeon).", "Our DFT code, r²SCAN+U+rVV10 relaxation, 5 runs (spin-polarised): from 30 s (12 atoms, 36 k-points, 3 steps) to 3.4 min (12 atoms, 150 k-points, 4 steps) on 16 vCPUs, summing to 8.8 min.", "Our DFT code, r²SCAN+U+rVV10 single point with band energies, 3 runs (24 atoms, spin-polarised): from 39 s (75 k-points, bands at 24 k-points) to 57 s (75 k-points, bands at 4 k-points) on 16 vCPUs (Intel Xeon), summing to 2.4 min.", "Our DFT code, r²SCAN+U+rVV10+SOC single point with band energies (24 atoms, 18 k-points, bands at 8 k-points): 4.5 min on 16 vCPUs (Intel Xeon).", "Together these used 5.2 vCPU-hours."]}}